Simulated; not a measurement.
{"formula": "C11H11BrO2", "space_group": "P-1", "property": "refractive index and optical absorption", "method": {"name": "r²SCAN+rVV10 by independent particles, moved to HSE06's gap, without excitons, local fields, phonons or spin–orbit coupling", "program": "dft", "known_error": "In our tests on three crystals of molecules or rare-gas atoms the refractive index was 6 to 9% too high, partly because their relaxed cells are denser than the measured ones."}, "notes": ["Local fields, which are strong in a molecule or a molecular ion, would lower the index most along its bonds, and can halve the birefringence, though they hardly changed a carbonate's.", "The onsets rest on HSE06's gap, which is too narrow in such crystals, and leave out excitons, which lower a real edge and so take back much of that error, or reverse it. In our two tests, that gap lay 0.3 and 0.4 eV above the measured edge of absorption.", "The remaining notes are on the crystal's structure and ground state.", "In a crystal of molecules, the gap in r²SCAN+rVV10 was typically 35 to 45% narrower than by G₀W₀ in our tests."], "structure": {"cell": {"a": 6.031, "b": 7.484, "c": 11.771, "alpha": 80.08, "beta": 89.45, "gamma": 70.8}, "sites": [["C", "2i", 0.0146, 0.075, 0.162], ["C", "2i", 0.1688, 0.8677, 0.3382], ["C", "2i", 0.1871, 0.8521, 0.9211], ["C", "2i", 0.1968, 0.7119, 0.0109], ["C", "2i", 0.2625, 0.3901, 0.7978], ["C", "2i", 0.2774, 0.545, 0.7173], ["C", "2i", 0.3683, 0.4714, 0.183], ["C", "2i", 0.3808, 0.6271, 0.1017], ["C", "2i", 0.4296, 0.3057, 0.8883], ["C", "2i", 0.4613, 0.6164, 0.7272], ["C", "2i", 0.4736, 0.7869, 0.6459], ["H", "2i", 0.0512, 0.6557, 0.0171], ["H", "2i", 0.1311, 0.7497, 0.3932], ["H", "2i", 0.1689, 0.9789, 0.3876], ["H", "2i", 0.1209, 0.3337, 0.7889], ["H", "2i", 0.1444, 0.6114, 0.6473], ["H", "2i", 0.2277, 0.4136, 0.1742], ["H", "2i", 0.326, 0.9142, 0.9049], ["H", "2i", 0.3385, 0.8161, 0.3006], ["H", "2i", 0.3081, 0.8715, 0.5988], ["H", "2i", 0.4139, 0.187, 0.9514], ["H", "2i", 0.4534, 0.1232, 0.3138], ["O", "2i", 0.0171, 0.0551, 0.7504], ["O", "2i", 0.1906, 0.1214, 0.1561], ["Br", "2i", 0.3063, 0.2924, 0.4789]], "relaxed_in": "r²SCAN+rVV10", "starting_structure": "a measured one from the Crystallography Open Database"}, "values": {"refractive_index_at_long_wavelengths": 1.84, "electronic_permittivity": 3.37, "refractive_index_at_589_nm": 1.92, "refractive_index_at_589_nm_by_polarisation": {"at 43° from b": 1.63, "at 18° from a": 1.88, "at 39° from c": 2.21}, "birefringence_at_long_wavelengths": 0.463, "birefringence_at_589_nm": 0.582, "abbe_number": 12, "onset_of_direct_absorption_at_1_per_μm_eV": 3.61, "onset_above_band_gap_eV": 0.04, "onset_of_direct_absorption_at_10_per_μm_eV": 3.89, "direct_absorption_at_589_nm_per_μm": 0, "efficiency_of_an_ideal_solar_cell_0.5_μm_thick_by_direct_absorption_percent": 0.5}, "ground_state": {"method": "r²SCAN+rVV10", "program": "dft", "energy_above_hull_meV_per_atom": 194, "magnetic_order": "none"}, "notes_on_the_results": {"notes": ["Every transition is moved up by 0.70 eV, which makes the least direct gap 3.61 eV, as in HSE06. The band gap in HSE06 is 3.57 eV, and without phonons nothing is absorbed between the two.", "The transition across r²SCAN+rVV10's least direct gap, at Γ, is forbidden or nearly so: its Kane energy 2|p|²/m is under 0.01 eV. The first transition at that point whose mean Kane energy is 1 eV or more lies 0.39 eV higher.", "Some polarisation reaches 1 per μm at 3.61 eV, and at 3.94 eV all of them do, a spread of 0.33 eV. The first polarisation lies at 20° from b and the last at 31° from a, 90° apart. In between, the strongest absorption falls back to 0.00 per μm, at 3.80 eV.", "Up to 11 eV, the mean ε₂, smoothed by 0.1 eV, has 5 peaks, of which the lowest in energy and the most prominent are 9.0 at 4.0 eV, 2.4 at 5.0 eV, 2.1 at 6.4 eV and 1.7 at 8.2 eV.", "The remaining notes are on the crystal's structure and ground state.", "Its volume ends 8% smaller than in the measured structure from which it began. The calculation leaves out thermal and zero-point expansion."]}, "run_times": {"this_property": ["HSE06 single point with band energies (50 atoms, 24 k-points, bands at 4 k-points): 15 s on 32 vCPUs (AMD EPYC).", "r²SCAN+rVV10 single point with independent-particle optics (50 atoms, 40 k-points, 194 bands, k·p interpolation between the k-points): 68 s on 16 vCPUs (Intel Xeon).", "r²SCAN+rVV10 single point with independent-particle optics (50 atoms, 40 k-points, 1 k-point for the optics, 70 empty bands): 44 s on 16 vCPUs (Intel Xeon).", "Together these used 38 vCPU-minutes."]}}